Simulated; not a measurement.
{"formula": "FeCoPt2", "space_group": "Cmmm", "property": "relaxed structure and formation energy", "method": {"name": "r²SCAN", "program": "our DFT code", "known_error": "On magnetic metals in our tests, it missed measured formation enthalpies by 0.08 eV per atom and volumes by 2% on average. Its competing phases and elements may have used any of our builds. Put on one zero, their energies agreed within 0.13 meV per atom in nine of ten, but about one magnetic run in fifty ended in another state."}, "notes": ["A learned potential took the relaxation's first steps, and DFT finished it. No distortion of lower symmetry was looked for, except any that an order of spins or orbitals brings, so the crystal may be unstable against one.", "The values with spin–orbit coupling rest on a further run, with no atom moved and the spins started along c. All the others leave it out. In our tests on six compounds, our DFT code and VASP differed by 0.01 eV per atom on average in the coupling's effect on the formation energy.", "The hull is built from a list of measured and predicted phases of these elements, in the same method. Most of those were relaxed by a learned potential and then loosely by DFT, which in a few left the potential's cell as it was.", "In our tests the cohesive energies of 22 transition metals missed by 0.4 eV per atom on average, and a compound carries its elements' errors in proportion.", "The states at the Fermi level are averaged over about 0.1 eV.", "The formation energy is relative to ferromagnetic bcc Fe, ferromagnetic fcc Co (lower in r²SCAN than its usual form) and fcc Pt.", "r²SCAN puts the magnetic metals Cr, Fe and Co too low in energy beside many of their compounds, so one that has been made can seem unstable, most of all where that element is among its competing phases. In our tests, the formation energies of CoSb, Co₂P, Zr₂Co, HfCo₂, FeGe, FeSi and Cr₃Si lay about 0.1 to 0.2 eV per atom above measured ones, but those of Pt's alloys with Cr or Fe (CrPt₃, FePt, FePt₃ and Fe₃Pt) lay about as far below.", "r²SCAN can give a metal moments that are too large, or that the real one lacks, and can choose the wrong order."], "caution": "Some of these results are doubtful; see the notes after them.", "structure": {"cell": {"a": 5.425, "b": 7.43, "c": 2.711}, "sites": [["Fe", "2a", 0, 0, 0], ["Co", "2b", 0.5, 0, 0], ["Pt", "4f", 0.25, 0.25, 0.5]], "relaxed_in": "r²SCAN", "before_relaxation": {"source": "a calculated one from the Alexandria database", "space_group": "Cmmm", "cell": {"a": 5.431, "b": 7.481, "c": 2.722}, "sites": [["Fe", "2a", 0, 0, 0], ["Co", "2b", 0.5, 0, 0], ["Pt", "4f", 0.25, 0.25, 0.5]]}}, "values": {"formation_energy_eV_per_atom": -0.258, "energy_above_hull_meV_per_atom": 34, "cohesive_energy_eV_per_atom": 5.45, "band_gap_eV": 0.0, "states_at_fermi_level_per_eV_per_atom": 0.62, "unenhanced_sommerfeld_coefficient_mJ_per_K2_per_mol_of_atoms": 1.47, "density_g_per_cm3": 15.35, "volume_Å3_per_atom": 13.66, "magnetic_order": "ferromagnetic", "kind_of_order_is_decided_in_this_method": true, "net_moment_μB_per_formula_unit": 6.1, "formation_energy_with_spin_orbit_eV_per_atom": -0.245, "band_gap_with_spin_orbit_eV": 0.0, "states_at_fermi_level_with_spin_orbit_per_eV_per_atom": 0.62, "dimensions_of_bonding": 3, "is_polar": false, "nearest_neighbours_Å": {"Co–Pt": 2.67, "Fe–Pt": 2.67}, "neighbours": {"Fe": "8 Pt at 2.67 Å, 2 Fe at 2.71 Å and 2 Co at 2.71 Å [cuboctahedron]", "Co": "8 Pt at 2.67 Å, 2 Co at 2.71 Å and 2 Fe at 2.71 Å [cuboctahedron]", "Pt": "4 Co at 2.67 Å, 4 Fe at 2.67 Å and 4 Pt at 2.71 Å [cuboctahedron]"}, "lowest_mixture_of_other_formulas": [{"formula": "Fe2CoPt5", "space_group": "Pbam", "share_of_atoms": 0.444, "formation_energy_eV_per_atom": -0.296, "structure_is_from": "Alexandria"}, {"formula": "Fe5CoPt6", "space_group": "Immm", "share_of_atoms": 0.333, "formation_energy_eV_per_atom": -0.324, "structure_is_from": "Alexandria"}, {"formula": "Co3Pt", "space_group": "P6_3/mmc", "share_of_atoms": 0.222, "formation_energy_eV_per_atom": -0.117, "structure_is_from": "the Materials Project"}], "energy_above_that_mixture_meV_per_atom": 7}, "notes_on_the_results": {"notes": ["The crystal lies 34 meV per atom above another structure of this formula, one from OQMD in space group P4/mmm. That structure has a formation energy of −0.293 eV per atom and 13.6 Å³ per atom, and is listed with 4 atoms in its primitive cell. On its own mesh of k-points, that structure's gap is zero in r²SCAN."]}, "run_times": {"relaxation_and_ground_state": ["The learned potential PET-OMat, first guess at the structure, which DFT may not use (4 atoms): 10 s on 4 vCPUs (AMD EPYC).", "Our DFT code, r²SCAN single point, 16 runs: from 6 s (4 atoms, 144 k-points, spin-polarised) to 52 s (8 atoms, 330 k-points, spin-polarised, light settings) on 4 vCPUs (Intel Xeon), summing to 5.0 min.", "Our DFT code, r²SCAN single point, 4 runs (spin-polarised): from 15 s (16 atoms, 150 k-points, light settings) to 27 s (16 atoms, 180 k-points, light settings) on 16 vCPUs, summing to 81 s.", "Our DFT code, r²SCAN relaxation, 5 runs (spin-polarised): from 11 s (4 atoms, 704 k-points, 6 steps) to 44 s (4 atoms, 3,744 k-points, 5 steps) on 16 vCPUs (Intel Xeon), summing to 1.8 min.", "Our DFT code, r²SCAN single point (8 atoms, 300 k-points, spin-polarised, light settings): 35 s on 4 vCPUs (Intel Xeon).", "Our DFT code, r²SCAN single point with band energies (4 atoms, 3,744 k-points, bands at 553 k-points, spin-polarised): 24 s on 16 vCPUs (Intel Xeon).", "Our DFT code, r²SCAN single point with density of states (4 atoms, 2,662 k-points, spin-polarised): 32 s on 16 vCPUs (Intel Xeon).", "Our DFT code, r²SCAN+SOC single point with density of states (4 atoms, 2,662 k-points): 43 s on 16 vCPUs (Intel Xeon).", "Together these used 1.7 vCPU-hours."]}}